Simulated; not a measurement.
{"formula": "Lu2Sn2O7", "space_group": "Fd-3m", "property": "shifts of the vibrations at Γ with pressure", "method": {"name": "harmonic modes at Γ, from force constants by perturbation theory in r²SCAN, in cells with 2% less and more volume, with the shape and atoms relaxed", "program": "The DFT code, with our own scripts for the modes and their slopes", "known_error": "In our tests on 14 insulators without moments, half of 62 measured slopes, all under 10 cm⁻¹ per GPa, were met within 0.4, and nine in ten within 1.1."}, "notes": ["A Grüneisen parameter is −d ln ν/d ln V, and a slope is that times the frequency over the bulk modulus, both at zero pressure and 0 K.", "In our tests, two codes' Grüneisen parameters differed by up to 0.15 for lines above 170 cm⁻¹, and mostly by up to 0.4 for those from 90 to 150, and none under 90 was compared. For a line near 90 cm⁻¹ that pressure softens fast, they were −5.9 and −4.4.", "Polar modes are taken at their transverse frequencies.", "The values leave out spin–orbit coupling.", "The remaining notes are on the crystal's structure and ground state.", "The gap in r²SCAN is typically 20 to 30% too narrow, by our tests."], "structure": {"origin_choice": 2, "cell": {"a": 10.3}, "sites": [["Lu", "16c", 0, 0, 0], ["Sn", "16d", 0.5, 0.5, 0.5], ["O", "8a", 0.125, 0.125, 0.125], ["O", "48f", 0.4098, 0.125, 0.125]], "relaxed_in": "r²SCAN", "starting_structure": "a calculated one from the Materials Project"}, "values": {"highest_mode_slope_cm-1_per_GPa": 5.0, "highest_mode_gruneisen_parameter": 1.25, "least_gruneisen_parameter_of_modes_from_50_cm-1": 0.82, "modes": [{"frequency_cm-1": 278, "symmetry": "A2u", "allowed_in": "neither Raman nor infrared", "gruneisen_parameter": 0.82, "slope_cm-1_per_GPa": 1.2, "kinetic_energy_and_motion": "Sn 96%"}, {"frequency_cm-1": 307, "symmetry": "T2g", "allowed_in": "Raman", "gruneisen_parameter": 1.81, "slope_cm-1_per_GPa": 2.9, "kinetic_energy_and_motion": "O 100%"}, {"frequency_cm-1": 340, "symmetry": "T1u", "allowed_in": "infrared", "gruneisen_parameter": 1.94, "slope_cm-1_per_GPa": 3.4, "kinetic_energy_and_motion": "O 72%, Sn 24%"}, {"frequency_cm-1": 355, "symmetry": "Eg", "allowed_in": "Raman", "gruneisen_parameter": 1.63, "slope_cm-1_per_GPa": 3.0, "kinetic_energy_and_motion": "O 100%"}, {"frequency_cm-1": 410, "symmetry": "T2g", "allowed_in": "Raman", "gruneisen_parameter": 1.48, "slope_cm-1_per_GPa": 3.1, "kinetic_energy_and_motion": "O 100%"}, {"frequency_cm-1": 440, "symmetry": "T1u", "allowed_in": "infrared", "gruneisen_parameter": 1.48, "slope_cm-1_per_GPa": 3.4, "kinetic_energy_and_motion": "O 80%, Sn 19%"}, {"frequency_cm-1": 495, "symmetry": "A1g", "allowed_in": "Raman", "gruneisen_parameter": 1.12, "slope_cm-1_per_GPa": 2.9, "kinetic_energy_and_motion": "O 100%"}, {"frequency_cm-1": 534, "symmetry": "T2g", "allowed_in": "Raman", "gruneisen_parameter": 1.22, "slope_cm-1_per_GPa": 3.4, "kinetic_energy_and_motion": "O 100%"}, {"frequency_cm-1": 639, "symmetry": "T1u", "allowed_in": "infrared", "gruneisen_parameter": 1.45, "slope_cm-1_per_GPa": 4.8, "kinetic_energy_and_motion": "O 95%; stretches Sn–O"}, {"frequency_cm-1": 764, "symmetry": "T2g", "allowed_in": "Raman", "gruneisen_parameter": 1.25, "slope_cm-1_per_GPa": 5.0, "kinetic_energy_and_motion": "O 100%; stretches Sn–O"}], "other_modes_as_cm-1_and_gruneisen_parameter": [[52, 10.9], [92, 4.4], [93, 1.8], [121, 1.4], [164, 1.8], [166, 0.9], [204, 1.15], [216, 1.4], [234, 1.96], [289, 0.83], [318, 1.44], [421, 1.36], [458, 0.99], [578, 1.62], [730, 1.42]], "bulk_modulus_GPa": 193}, "ground_state": {"method": "r²SCAN", "program": "dft", "energy_above_hull_meV_per_atom": 0, "magnetic_order": "none"}, "notes_on_the_results": {"notes": ["A separate calculation of its harmonic spectrum, by frozen waves, found no imaginary mode at its own wavevectors."]}, "run_times": {"this_property": ["r²SCAN relaxation in a fixed cell, 3 runs (22 atoms, 5×5×5 k-mesh): from 8 s (2 steps) to 14 s (3 steps) on 16 vCPUs (AMD EPYC), summing to 36 s.", "r²SCAN DFPT Γ-point phonons with their ground state, 3 runs (22 atoms, 4×4×4 k-mesh): 3.9 to 7.2 min each on 16 vCPUs (AMD EPYC), summing to 15 min.", "Together these used 4.2 vCPU-hours."]}}